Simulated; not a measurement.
{"formula": "Ca8AsP3I4", "space_group": "R-3m", "property": "point defect", "of": {"defect": "Pr on Ca's site", "site": ["Ca", "6c", 0, 0, 0.2697]}, "method": {"name": "r²SCAN+rVV10 supercell at one k-point, searched from several starting structures in PBEsol, corrected for its size, and set against HSE06's band edges, with the 4f electrons of Pr held in the core, as many as Pr³⁺ has", "program": "VASP 6.6.1, with our DFT code for the band edges and the permittivity, and pydefect 0.10.1 for the correction", "known_error": "This sort of defect wasn't checked systematically, but donors' levels deeper than 0.1 eV were 0.4 eV from measured ones on average, and anion vacancies' 0.6 eV; any level at which the 4f shell of Pr gains or loses an electron is missing, and so is any charge that needs one; formation energies were 0.5 eV off for Schottky and Frenkel pairs, nearly all in halides, and a like calculation of neutral oxygen vacancies was 0.8 eV off."}, "notes": ["Charges from +1 to −3 were calculated, in a supercell of 64 atoms whose images lie 12.4 Å apart. There, at one mean-value k-point, away from Γ, VASP relaxed 21 defect structures with PBEsol, and then, with r²SCAN+rVV10, the best at each charge that the defect held. A relaxation stops, often at its first step in the second functional, once it is predicted to gain under 4 meV more in the first or 8 meV in the second, and that gain is counted. One that runs out of steps may have up to 50 meV left. The size correction (after Kumagai and Oba) uses a static permittivity of 9.9 to 11.7 by axis. Of two sites it is on the one that is lowest at a charge of +1, by 0.01 eV in PBEsol. Its other charges were started only there, and on another site its levels may differ.", "The remaining notes are on the crystal's structure and ground state.", "The gap in r²SCAN+rVV10 is typically 20 to 30% too narrow, by our tests."], "caution": "Some of these results are doubtful; see the notes after them.", "structure": {"cell": {"a": 8.6, "c": 22.118}, "sites": [["Ca", "6c", 0, 0, 0.2697], ["Ca", "18h", 0.1648, 0.8352, 0.6026], ["As", "3a", 0, 0, 0], ["P", "9e", 0.5, 0, 0], ["I", "3b", 0, 0, 0.5], ["I", "9d", 0.5, 0, 0.5]], "relaxed_in": "r²SCAN+rVV10", "starting_structure": "a calculated one from the Alexandria database"}, "values": {"host_band_gap_eV": 2.27, "stable_charges": [1, 0], "further_charges_may_be_stable": true, "transition_levels": [{"charges": "+1/0", "above_valence_band_eV": null, "below_conduction_band_eV": null}], "formation_energy_with_fermi_level_at_valence_band_top_eV": {"+1": -1.45, "0": null, "-2": 6.06}, "formation_energy_with_fermi_level_in_mid_gap_eV": -0.31, "growth_for_these_energies": {"favours_the_defect": "most", "chemical_potentials_from_elements_at_0_K_eV": {"Pr": 0.0, "Ca": -0.09}, "in_equilibrium_with": ["elemental Pr", "solid Ca₂AsI from the Materials Project", "solid Ca₂PI from the Materials Project", "solid Ca₃AsI₃ from the Materials Project", "solid Pr₆P₅I from Alexandria"]}, "unpaired_electrons_outside_4f_shells": {"+1": 0, "0": 1}}, "ground_state": {"method": "r²SCAN+rVV10", "program": "our DFT code", "energy_above_hull_meV_per_atom": 1, "magnetic_order": "none"}, "notes_on_the_results": {"notes": ["Aligned by the mean electrostatic potential, HSE06's valence-band top lies 0.25 eV below r²SCAN+rVV10's, and its conduction-band bottom 0.19 eV above r²SCAN+rVV10's, whose gap is 1.83 eV with the supercell's settings. These values leave out spin–orbit coupling, which narrows the ground state's gap by 0.06 eV. Unless it is said below, a deep level stays put while those edges move, so its depth changes by that edge's shift.", "It isn't known whether the defect can turn negative.", "At a charge of +1, it has 3 P at 2.81 Å and 3 I at 3.42 Å, where Ca had 3 P at 2.85 Å and 3 I at 3.37 Å. At a charge of 0 the defect has the localised electron. 36% of its orbital is on one Pr, with 7% on one Ca nearby. The Pr's 3 bonds to P, of 2.81 Å, lengthen by 0.03 Å, and its 3 bonds to I, of 3.42 Å, shorten by 0.02 Å. Farther out, three Ca at 3.80 Å move most, by 0.06 Å.", "The following capture's numbers are only for information, and aren't settled, since the energy of one of its two charges isn't. At a charge of 0 the defect can capture a hole from the valence-band top, which frees 1.97 eV. The atoms then move, by 1.0 amu^½ Å in mass-weighted distance, and give 0.18 eV to phonons, so the emission peaks at 1.79 eV. Of that relaxation, 0.12 eV is the correction for the cell's size, mostly for the ions' polarisation beyond it. The motion and its forces are only those within the cell. They relax too little within the cell for the phonons' energy to be told from noise, but by a classical estimate the band is 0.22 eV wide at half its height at 300 K. As it came, that energy is 31 meV, for a Huang–Rhys factor of 5.7, which is only for information. The two states' parabolas cross 4.6 eV up, which is the classical barrier to capture without light. Any error in HSE06's gap passes into these energies.", "The 4f electrons of Pr are held in the core, so any band edge, level or trapping that they would bring is left out. At a charge of −1 the extra electrons spread widely from each of the search's usual starting structures that settled in PBEsol, whose conduction band lies too low. So four distorted starting structures were relaxed again at a k-point where that band lies 0.35 eV higher. None gave a settled structure with those electrons localised in the gap. A DX centre isn't ruled out.", "At a charge of 0 the electron is loosely trapped. In our tests such ones came out up to 1.1 eV deeper than in HSE06, so that charge's energy and levels aren't settled.", "These numbers aren't settled, and are only for information. With the Fermi level at the valence-band top, the formation energy came out at 0.52 eV at a charge of 0 and 3.30 eV at −1. A localised carrier's energy is from an orbital of the distorted cell without it, and moves with its band edge from r²SCAN to HSE06. Counted from the valence-band top, the runs put the level (+1/0) at 1.97 eV.", "With the Fermi level at the valence-band top, the formation energy is 9.13 eV at a charge of −3. By these runs that charge is never stable, and in a larger cell the defect may not keep it.", "I₂ is taken as no richer than at 1000 K and 1 bar, and all else is at 0 K. With the Fermi level less than 1.45 eV above the valence-band top its energy is below zero, so it would form until it had pushed the Fermi level back.", "At a charge of −2, where it isn't stable, the last carriers may be the band's own, which only so small a cell holds near the defect. Only the nearest neighbours are listed, so longer bonds may be left out."]}, "run_times": {"this_property": ["Our DFT code, r²SCAN single point, 2 runs (16 atoms): 11 s (25 k-points) and 24 s (108 k-points) on 4 vCPUs (Intel Xeon).", "Our DFT code, r²SCAN single point with band energies (16 atoms, 25 k-points, bands at 35 k-points): 10 s on 16 vCPUs (Intel Xeon).", "Our DFT code, r²SCAN single point with band energies, 2 runs (16 atoms): 10 s (25 k-points, bands at 3 k-points) and 22 s (50 k-points, bands at 4 k-points) on 4 vCPUs (Intel Xeon).", "Our DFT code, HSE06 single point (16 atoms, 25 k-points): 54 s on 16 vCPUs (Intel Xeon).", "Our DFT code, r²SCAN DFPT Γ-point phonons, permittivity and Born charges with their ground state (16 atoms, 50 k-points, further k-points of its own for the field's response): 1.8 min on 16 vCPUs (Intel Xeon).", "pydefect, finite-size charge corrections, 28 runs: 1 to 3 s each on 4 vCPUs, summing to 56 s.", "Its runs, timed or not, include those on the perfect crystal, and any on an element, but not those behind its hull of competing phases."]}}